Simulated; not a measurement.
{"formula": "Mg2Rh5Si3", "space_group": "Cmc2_1", "property": "Bader charges", "method": {"name": "r²SCAN, with Bader's analysis of the density", "program": "our DFT code", "known_error": "In our tests on over 100 crystals, our DFT code's and VASP's mean charges of an element differed by 0.01 e in the median, and by about 0.3 e at most, in perchlorates, where our DFT code's match a calculation with all the electrons."}, "notes": ["Sites are numbered by element in the order of the structure's list, and are given only where an element's atoms differ by 0.05 e or more.", "A Bader charge is not an oxidation state: in a salt it's usually smaller, and in an alloy it also counts how the atoms share the space.", "Our own script averages the atoms' charges, and gives any maximum of the density on a bond between two like atoms of a non-metal or metalloid to those atoms.", "Electrons between the atoms, as in an electride, count as an atom's unless the density has a maximum there."], "structure": {"cell": {"a": 3.948, "b": 24.108, "c": 5.979}, "sites": [["Mg", "4a", 0, 0.015, 0], ["Mg", "4a", 0, 0.3302, 0.028], ["Rh", "4a", 0, 0.0954, 0.3654], ["Rh", "4a", 0, 0.204, 0.8131], ["Rh", "4a", 0, 0.2076, 0.2655], ["Rh", "4a", 0, 0.3717, 0.529], ["Rh", "4a", 0, 0.449, 0.1764], ["Si", "4a", 0, 0.1073, 0.7713], ["Si", "4a", 0, 0.2748, 0.5421], ["Si", "4a", 0, 0.4532, 0.7843]], "relaxed_in": "r²SCAN", "starting_structure": "a calculated one from the Alexandria database"}, "values": {"mean_charges_e": {"Mg": 1.64, "Rh": -1.05, "Si": 0.67}, "charges_of_unlike_sites_e": {"Rh1": -1.17, "Rh2": -1.06, "Rh3": -1.02, "Rh4": -0.66, "Rh5": -1.35, "Si1": 0.43, "Si2": 1.06, "Si3": 0.51}, "mean_basin_volumes_Å3": {"Mg": 5.3, "Rh": 19.2, "Si": 11.8}}, "ground_state": {"method": "r²SCAN", "program": "our DFT code", "energy_above_hull_meV_per_atom": 49, "magnetic_order": "none"}, "run_times": {"this_property": ["Our DFT code, r²SCAN single point with Bader charges (20 atoms, 400 k-points): 67 s on 16 vCPUs (Intel Xeon)."]}}